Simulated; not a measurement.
{"formula": "Fe3Ni2Rh", "space_group": "Cmmm", "property": "plasma frequency and Fermi velocity", "method": {"name": "r²SCAN", "program": "The DFT code and BoltzTraP2 26.3.1", "known_error": "In our tests on 28 metals, its plasma frequencies missed the measured ones by 13% in the median and were mostly too high, most of all in the magnets Fe and FeSn, at 1.7 and 2.6 times the measured."}, "notes": ["BoltzTraP2 interpolated the bands from 4570 irreducible k-points. The sums over the Fermi surface are at 300 K, without spin–orbit coupling. The plasma frequency is Drude's, unscreened. All electrons are taken to have one mean free path λ, which isn't calculated. Correlations that make electrons heavier are left out.", "These are the figures of the magnetic order that is given, and can change much with that order.", "The remaining notes are on the crystal's structure and ground state.", "r²SCAN puts the magnetic metals Cr, Fe and Co too low in energy beside many of their compounds, so one that has been made can seem unstable, most of all where that element is among its competing phases.", "r²SCAN can give a metal moments that are too large, or that the real one lacks, and can choose the wrong order."], "values": {"plasma_frequency_eV": 5.57, "rms_fermi_velocity_1e5_m_per_s": 4.06, "resistivity_times_mean_free_path_1e-16_ohm_m2": 7.91, "lowest_plasma_frequency_eV": 4.8, "highest_plasma_frequency_eV": 6.01, "resistivity_times_mean_free_path_along_best_axis_1e-16_ohm_m2": 6.61, "resistivity_times_mean_free_path_along_worst_axis_1e-16_ohm_m2": 11.9, "spin_polarisation_of_current_percent": 36}, "structure": {"cell": {"a": 3.693, "b": 11.04, "c": 7.021}, "sites": [["Fe", "4k", 0, 0, 0.2411], ["Fe", "8n", 0, 0.3353, 0.2414], ["Ni", "2b", 0.5, 0, 0], ["Ni", "2c", 0.5, 0, 0.5], ["Ni", "4i", 0, 0.1671, 0], ["Rh", "4j", 0, 0.1616, 0.5]], "relaxed_in": "r²SCAN", "starting_structure": "a calculated one from the Alexandria database"}, "ground_state": {"method": "r²SCAN", "program": "dft", "energy_above_hull_meV_per_atom": 74, "magnetic_order": "ferromagnetic"}, "notes_on_the_results": {"notes": ["The plasma frequency is 6.01 eV along a, 5.81 along b and 4.80 along c, with a root mean square of 5.57.", "The resistivity times λ is 6.61 × 10⁻¹⁶ Ω m² along a, 6.94 along b and 11.9 along c, with a harmonic mean of 7.91.", "The mean plasma frequency is 4.59 eV for the majority spin and 3.15 eV for the minority spin, which add in squares. In these sums the two spins have 0.18 and 0.68 states per eV and atom, with root-mean-square velocities of 7.39 and 2.58 × 10⁵ m/s. With one relaxation time, the current's spin polarisation is 36%, in favour of the majority spin."]}, "run_times": {"this_property": ["r²SCAN single point with band energies, 29 runs (12 atoms, 600 k-points, spin-polarised): from 21 s (bands at 102 k-points) to 2.2 min (bands at 320 k-points) on 16 vCPUs, summing to 23 min.", "BoltzTraP2, band interpolation and Boltzmann transport, 4 runs (12 atoms, 20 bands): from 26 s (102 irreducible k-points) to 52 s (1,687 irreducible k-points) on 4 vCPUs (Intel Xeon), summing to 2.3 min.", "BoltzTraP2, band interpolation and Boltzmann transport (12 atoms, 20 bands, 4,570 irreducible k-points): 1.9 min on 32 vCPUs (AMD EPYC).", "Together these used 7.3 vCPU-hours."]}}